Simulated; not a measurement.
{"formula": "YAgSeS", "space_group": "R-3m", "property": "electric field gradients and quadrupole couplings", "method": {"name": "r²SCAN", "program": "dft", "known_error": "In our tests on 74 crystals, 83 quadrupole couplings of various elements lay typically 10% from the measured ones, and within 25% four times in five, though small ones can be far off."}, "notes": ["The gradients are for atoms at rest. Vzz is the tensor's principal value of largest size. A coupling is the size of eQVzz/h, for the isotope's tabulated quadrupole moment Q (Stone, IAEA, INDC(NDS)-0833, 2021).", "The remaining notes are on the crystal's structure and ground state.", "r²SCAN puts Cu's and Ag's filled d levels too high, so such a compound's gap is typically 0.6 to 1.1 eV too narrow, and can close."], "values": {"sites": {"Ag": {"Vzz_1e21_V_per_m2": -1.6, "asymmetry": 0.0}, "Y": {"Vzz_1e21_V_per_m2": 4.43, "asymmetry": 0.0}, "Se": {"Vzz_1e21_V_per_m2": 3.29, "asymmetry": 0.0}, "S": {"Vzz_1e21_V_per_m2": -0.49, "asymmetry": 0.0, "Vzz_axis": "along c (towards a neighbouring Y)", "isotope": "33S", "quadrupole_coupling_size_MHz": 0.831, "highest_NQR_line_MHz": 0.415}}}, "structure": {"cell": {"a": 4.402, "c": 33.38}, "sites": [["Ag", "6c", 0, 0, 0.1903], ["Y", "6c", 0, 0, 0.3881], ["Se", "6c", 0, 0, 0.1086], ["S", "6c", 0, 0, 0.3029]], "relaxed_in": "r²SCAN", "starting_structure": "a calculated one from the Alexandria database"}, "ground_state": {"method": "r²SCAN", "program": "dft", "energy_above_hull_meV_per_atom": 58, "magnetic_order": "none"}, "notes_on_the_results": {"notes": ["By Löwdin's projections, S's p orbital along the axis of Vzz holds 1.61 electrons, and the two across it 1.60 each on average. These counts move charge from anions to cations, so they compare only between sites with like neighbours, and to about 0.03 electron. In our tests an imbalance of under 0.2 electron followed the gradient poorly."]}, "run_times": {"this_property": ["r²SCAN single point with electric field gradients (8 atoms, 338 k-points): 26 s on 4 vCPUs (Intel Xeon).", "r²SCAN single point (8 atoms, 338 k-points): 35 s on 4 vCPUs (Intel Xeon).", "Together these used 4.1 vCPU-minutes."]}}